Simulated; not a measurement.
{"formula": "SrAg3Se3", "space_group": "R-3", "property": "orbital make-up of the electronic states", "method": {"name": "r²SCAN+rVV10, with Löwdin's projections of the states", "program": "our DFT code", "known_error": "In our tests on 61 crystals, our DFT code and VASP agreed within 0.05 eV on a centre and 1 point on a share nine times in ten, but another choice of orbitals often changes a share by 10 to 60% of itself, and typically moves a centre by 0.1 eV, or by 0.3 for an early metal's d and 0.7 for a metal's p."}, "notes": ["Our DFT code projects the states on free atoms' orbitals, made orthogonal by Löwdin's method, and our own script averages over energy, so counts and shares are approximate.", "A shell's centre is the mean energy of the middle 80% of its filled states, over all its element's atoms, and its marks are the means around their 10% and 90% points. Its count includes its share of the bonds, so a formally empty shell has one too.", "Energies are from the Fermi level, and states are counted down to −12 eV, or −17 for Se 4p. A shell may have gaps between its marks, so its centre is a mean and needn't be a level. Weight in a distant band can pull a mark far out, and the centre too.", "Densities of states are of both spins, and are converged to about 5%, except beside narrow peaks and in dips. Those at the Fermi level are averaged over about 0.1 eV, so beside a steep edge they take in its tail.", "The rest of the states lies in shells that aren't named, such as most elements' outer s, or in no orbital, as between the atoms. Most metals' empty p shells aren't projected on, so their neighbours' counts and shares take in part of that weight.", "The empty d shell of Sr is projected on for the shares, and not for the counts.", "The d shell of Sr is wide enough to take in part of the neighbours' states, so its weight at the Fermi level can be too high.", "These states are calculated without spin–orbit coupling, which would split Se 4p."], "values": {"filled_shells": {"Ag 4d": {"electrons_per_atom": 9.8, "centre_eV": -3.56, "lower_mark_eV": -4.5, "upper_mark_eV": -1.7}, "Se 4p": {"electrons_per_atom": 5.0, "centre_eV": -2.32, "lower_mark_eV": -4.5, "upper_mark_eV": -0.3}}, "states_at_the_fermi_level_per_eV_per_atom": 0.65, "mean_states_per_eV_per_atom_in_ranges_from_the_fermi_level": {"−1.5 to 0 eV": 0.86, "−0.3 to 0 eV": 0.99, "0 to 0.3 eV": 0.4, "0 to 1.5 eV": 0.096}, "shares_at_the_fermi_level_percent": {"Se 4p": 70, "Ag 4d": 24, "Sr 4d": 4, "the rest": 3}, "states_at_the_fermi_level_per_eV_per_atom_of_its_element": {"Ag 4d": 0.36, "Sr 4d": 0.17, "Se 4p": 1.05}}, "structure": {"cell": {"a": 7.476, "c": 21.688}, "sites": [["Ag", "18f", -0.0004, 0.3424, 0.1252], ["Sr", "6c", 0, 0, 0.3335], ["Se", "18f", 0.0002, 0.3266, 0.9181]], "relaxed_in": "r²SCAN+rVV10", "starting_structure": "a calculated one from the Alexandria database"}, "ground_state": {"method": "r²SCAN+rVV10", "program": "our DFT code", "energy_above_hull_meV_per_atom": 100, "magnetic_order": "none"}, "notes_on_the_results": {"notes": ["Within 1.5 eV of the Fermi level the density of states, per eV and atom and averaged over about 0.1 eV, is highest (1.20) at −0.30 eV. It stays above half of that from −1.93 to +0.03 eV, which reaches beyond those 1.5 eV. Within 1.5 eV of the Fermi level it is lowest (0.000) at +1.10 eV."]}, "run_times": {"this_property": ["Our DFT code, r²SCAN+rVV10 single point with density of states, 2 runs (14 atoms, 6×6×6 k-mesh, 11×11×11 k-mesh for the density of states): 98 s to 1.9 min each on 16 vCPUs (Intel Xeon).", "Of these, the runs added for the analysis of the shells (methods run: r²SCAN+rVV10) used 26 vCPU-minutes.", "Of these, the runs added for the analysis of the Fermi level (methods run: r²SCAN+rVV10) used 31 vCPU-minutes.", "A calculation may also rest on runs that weren't added for it."]}}